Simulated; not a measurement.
{"formula": "SrLaAgS3", "space_group": "P2_1/m", "property": "Bader charges", "method": {"name": "r²SCAN+rVV10, with Bader's analysis of the density", "program": "our DFT code", "known_error": "In our tests on over 100 crystals, our DFT code's and VASP's mean charges of an element differed by 0.01 e in the median, and by about 0.3 e at most, in perchlorates, where our DFT code's match a calculation with all the electrons."}, "notes": ["Sites are numbered by element in the order of the structure's list, and are given only where an element's atoms differ by 0.05 e or more.", "A Bader charge is not an oxidation state: in a salt it's usually smaller, and in an alloy it also counts how the atoms share the space.", "Our own script averages the atoms' charges, and gives any maximum of the density on a bond between two like atoms of a non-metal or metalloid to those atoms.", "The remaining notes are on the crystal's structure and ground state.", "r²SCAN+rVV10 puts Cu's and Ag's filled d levels too high, so such a compound's gap is typically 0.6 to 1.1 eV too narrow, and can close."], "caution": "The crystal's structure or ground state is in some doubt; see the notes after the results.", "structure": {"cell": {"a": 7.306, "b": 4.17, "c": 9.42, "beta": 96.38}, "sites": [["Ag", "2e", 0.0733, 0.25, 0.0972], ["Sr", "2e", 0.3201, 0.25, 0.8259], ["La", "2e", 0.7577, 0.25, 0.6014], ["S", "2e", -0.0375, 0.25, 0.341], ["S", "2e", 0.4981, 0.25, 0.346], ["S", "2e", 0.7297, 0.25, 0.941]], "relaxed_in": "r²SCAN+rVV10", "starting_structure": "a calculated one from the Open Quantum Materials Database"}, "values": {"mean_charges_e": {"Ag": 0.28, "Sr": 1.53, "La": 1.9, "S": -1.24}, "charges_of_unlike_sites_e": {"S1": -1.27, "S2": -1.32, "S3": -1.13}, "mean_basin_volumes_Å3": {"Ag": 18.8, "Sr": 18.8, "La": 20.9, "S": 28.1}}, "ground_state": {"method": "r²SCAN+rVV10", "program": "our DFT code", "energy_above_hull_meV_per_atom": 36, "magnetic_order": "none"}, "notes_on_the_results": {"notes": ["The remaining notes are on the crystal's structure and ground state.", "The crystal's relaxation moved far from the starting structure."]}, "run_times": {"this_property": ["Our DFT code, r²SCAN+rVV10 single point with Bader charges (12 atoms, 140 k-points): 14 s on 16 vCPUs (Intel Xeon)."]}}